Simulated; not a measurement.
{"formula": "Y5Ir2Pb", "space_group": "I4/mcm", "property": "magnetic ground state among collinear orders", "method": {"name": "r²SCAN", "program": "dft", "known_error": "On metals with no moment on V to Ni or in an f shell in our tests, it told rightly whether a magnet has a net moment or is an antiferromagnet in 4 of 7, gave moments to 7 of 18 that have no magnetic order, and made weak magnets' moments several times too large. Its competing phases and elements may have used one too. Put on one zero, their energies agreed within 0.13 meV per atom in nine of ten, but about one magnetic run in fifty ended in another state."}, "notes": ["The values with spin–orbit coupling rest on a further run, with no atom moved and the spins started along c. All the others leave it out.", "The polarisation is averaged over about 0.1 eV."], "caution": "Some of these results are doubtful; see the notes after them.", "values": {"magnetic_order": "ferromagnetic", "kind_of_order_is_decided_in_this_method": false, "net_moment_μB_per_formula_unit": 0.42, "magnetisation_T": 0.023, "spin_polarisation_at_fermi_level_percent": 6, "with_spin_orbit": {"net_spin_moment_μB_per_formula_unit": 0.47}, "without_it_on_the_same_k_points": {"net_spin_moment_μB_per_formula_unit": 0.44}, "list_of_orders": [{"order": "parallel spins", "energy_meV_per_magnetic_atom": -3.0}, {"order": "no moments", "energy_meV_per_magnetic_atom": 0}]}, "structure": {"cell": {"a": 7.749, "c": 13.789}, "sites": [["Y", "4c", 0, 0, 0], ["Y", "16l", 0.1585, 0.6585, 0.1322], ["Ir", "8h", 0.36, 0.86, 0], ["Pb", "4a", 0, 0, 0.25]], "relaxed_in": "r²SCAN", "starting_structure": "a calculated one from the Materials Cloud three-dimensional crystals database, as copied in the data set Massive Atomic Diversity"}, "ground_state": {"method": "r²SCAN", "program": "dft", "energy_above_hull_meV_per_atom": 23}, "notes_on_the_results": {"notes": ["By their coarse meshes of k-points, the list's energies can be several meV off.", "The magnetic order is undecided, since the lowest states are too close to rank with confidence. One of them has no moments, and the values are for another. The moment lies between the atoms. DFT often gives a metal weak moments that the real one lacks, so this one's may not be real.", "This is the lowest state found from eight collinear starts. The list's distances and energies, per magnetic atom, are from rougher runs with fewer k-points, on the structure relaxed from parallel spins. With the two compared states relaxed and with the full k-points, the best other state lies 3.3 meV per magnetic atom higher. Most of the moment lies outside the spheres of the atoms that count as magnetic, so these energies aren't couplings between those atoms' spins. The atoms that count as magnetic here are 4/5 of the Y and all of the Ir."]}}